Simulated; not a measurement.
{"formula": "Ni3AuBi8", "space_group": "R-3", "property": "electric field gradients and quadrupole couplings", "method": {"name": "r²SCAN", "program": "our DFT code", "known_error": "These runs use's own PAW data, which differ from the ground state's."}, "notes": ["Spin–orbit coupling is left out, which can move the gradients at and beside Au and Bi. In our tests it moved some heavy elements' by next to nothing, and Bi's in Bi₂Se₃ by over half."], "caution": "Some of these results are doubtful; see the notes after them.", "values": {"sites": {"Ni": {"Vzz_1e21_V_per_m2": -1.88, "asymmetry": 0.19, "isotope": "61Ni", "quadrupole_coupling_size_MHz": 7.37, "highest_NQR_line_MHz": 3.71}, "Au": {"Vzz_1e21_V_per_m2": 7.92, "asymmetry": 0.0, "isotope": "197Au", "quadrupole_coupling_size_MHz": 105, "highest_NQR_line_MHz": 52.4}, "Bi1": {"Vzz_1e21_V_per_m2": 12.1, "asymmetry": 0.0, "Vzz_axis": "along c (towards a neighbouring Bi)", "isotope": "209Bi", "quadrupole_coupling_size_MHz": 123, "highest_NQR_line_MHz": 20.5}, "Bi2": {"Vzz_1e21_V_per_m2": -30.4, "asymmetry": 0.52, "Vzz_axis": "at 26° to its shortest bond (to Ni)", "isotope": "209Bi", "quadrupole_coupling_size_MHz": 310, "highest_NQR_line_MHz": 50.5}}}, "structure": {"cell": {"a": 9.493, "c": 11.283}, "sites": [["Ni", "9d", 0.5, 0, 0.5], ["Au", "3b", 0, 0, 0.5], ["Bi", "6c", 0, 0, 0.1363], ["Bi", "18f", 0.0108, 0.2721, 0.6267]], "relaxed_in": "r²SCAN", "starting_structure": "a calculated one, made by putting other elements into a structure from the Materials Project or the Crystallography Open Database and relaxing it with the learned potential PET-OMat"}, "ground_state": {"method": "r²SCAN", "program": "our DFT code", "energy_above_hull_meV_per_atom": 43, "magnetic_order": "none"}, "notes_on_the_results": {"notes": ["The gradients are for atoms at rest. Vzz is the tensor's principal value of largest size. A coupling is the size of eQVzz/h, for the isotope's tabulated quadrupole moment Q (Stone, IAEA, INDC(NDS)-0833, 2021, and for Bi arXiv:2503.19488). A site's number counts its element's sites in the structure's order.", "By Löwdin's projections in our DFT code, Bi1's p orbital along the axis of Vzz holds 1.00 electrons, and the two across it 1.12 each on average; Bi2's p orbital along the axis of Vzz holds 1.16 electrons, and the two across it 1.04 each on average. These counts move charge from anions to cations, so they compare only between sites with like neighbours, and to about 0.03 electron. In our tests an imbalance of under 0.2 electron followed the gradient poorly.", "The gradient at Au is less sure than the known error says. Those of linear gold(I) were 11 to 38% too small, and those of square-planar gold(III) up to 1.9 mm/s off, most of all where the measured one is near zero.", "The gradient at Ni is less sure than the known error says. In our repeats of gradients over 0.3 × 10²¹ V/m² that passed our other checks, our DFT code's and VASP's sizes differed by over a quarter at 17 of 48 sites of Ni, against 4% of the sites of most other elements.", "At Ni and Au, a coarser mesh of k-points may change the gradient by up to a quarter, or by 0.04 × 10²¹ V/m² where it is small."]}, "run_times": {"this_property": ["Our DFT code, r²SCAN single point with electric field gradients (12 atoms, 686 k-points): 2.5 min on 4 vCPUs (Intel Xeon).", "Our DFT code, r²SCAN single point with electric field gradients on a coarser k-mesh as a check (12 atoms, 324 k-points): 75 s on 4 vCPUs (Intel Xeon).", "Our DFT code, r²SCAN single point (12 atoms, 324 k-points): 14 s on 16 vCPUs (AMD EPYC).", "Together these used 19 vCPU-minutes."]}}